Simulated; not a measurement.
{"formula": "Na2BaSr2Sn2", "space_group": "R-3m", "property": "band gap", "method": {"name": "HSE06, without phonons or spin–orbit coupling, but for the values that name the coupling", "program": "dft", "known_error": "In our tests on 27 semiconductors to which it gave under 1 eV, HSE06 missed the measured gap by 0.2 eV on average."}, "notes": ["The change that spin–orbit coupling makes to the gap is from HSE06 made self-consistent with it.", "In our tests on 16 gaps under 4 eV, HSE06 with the coupling was 0.2 eV narrower than measured on average, and it can be 1 eV narrower in an ionic crystal.", "Coordinates of k are in the reciprocal axes of the conventional cell."], "values": {"band_gap_eV": 0.63, "gap_type": "indirect", "valence_top_at": "zone-boundary point k = (0, 0, 1.5)", "conduction_bottom_at": "zone-boundary point k = (0, 0.5, 1)", "least_direct_gap_eV": 0.94, "least_direct_gap_at": "zone-boundary point k = (0, 0.5, 1)", "band_gap_with_spin_orbit_eV": 0.5, "least_direct_gap_with_spin_orbit_eV": 0.88}, "structure": {"cell": {"a": 5.49, "c": 29.542}, "sites": [["Na", "6c", 0, 0, 0.401], ["Ba", "3a", 0, 0, 0], ["Sr", "6c", 0, 0, 0.1303], ["Sn", "6c", 0, 0, 0.2515]], "relaxed_in": "r²SCAN", "starting_structure": "a calculated one from the Alexandria database"}, "ground_state": {"method": "r²SCAN", "program": "dft", "energy_above_hull_meV_per_atom": 44, "band_gap_eV": 0.55, "band_gap_with_spin_orbit_eV": 0.44, "magnetic_order": "none"}, "run_times": {"this_property": ["HSE06 single point with band energies, 2 runs (7 atoms): 8 s (16 k-points, bands at 1 k-point) and 27 s (64 k-points, bands at 2 k-points) on 16 vCPUs (Intel Xeon).", "HSE06+SOC single point with band energies (7 atoms, 16 k-points, bands at 1 k-point): 59 s on 16 vCPUs (Intel Xeon).", "Together these used 25 vCPU-minutes."]}}